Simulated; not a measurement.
{"formula": "Li3DyP2", "space_group": "P-3m1", "property": "effective masses", "method": {"name": "r²SCAN without spin–orbit coupling or phonons, as the bare bands' conductivity masses, averaged over each edge's carriers at 300 K", "program": "Our DFT code and BoltzTraP2 26.3.1", "known_error": "We have no test with 4f electrons in the core, and in our tests against HSE06 with spin–orbit coupling, r²SCAN's mean masses were 8% off for the electrons of 12 semiconductors and 13% off for the holes of nine, which were mostly too light."}, "notes": ["A carrier's mass is the harmonic mean over directions.", "The distance to the next band is the least at one k-point, among the states within 0.1 eV of the edge.", "Real 4f levels, which are left out, can lie within the gap, and then take the place of a band edge.", "The remaining notes are on the crystal's structure and ground state.", "Dy is calculated as trivalent, with its 4f electrons held in the core, so their moment and levels are left out. Its PAW file is pslibrary's, regenerated with an added f projector that was set by agreement with VASP."], "structure": {"cell": {"a": 4.1, "c": 6.607}, "sites": [["Li", "1a", 0, 0, 0], ["Li", "2d", "1/3", "2/3", 0.1464], ["Dy", "1b", 0, 0, 0.5], ["P", "2d", "1/3", "2/3", 0.7518]], "relaxed_in": "r²SCAN", "starting_structure": "a calculated one, made by putting other elements into a structure from the Materials Project or the Crystallography Open Database and relaxing it with the learned potential PET-OMat"}, "values": {"electron_mass_mₑ": 0.33, "electron_masses_by_direction_mₑ": {"in the ab plane": 0.3, "along c": 0.45}, "electron_density_of_states_mass_mₑ": 0.91, "effective_density_of_conduction_states_at_300_K_per_cm3": 2.2e+19, "conduction_bottom_at": "L", "distance_to_the_next_conduction_band_eV": 2.37, "hole_mass_mₑ": 0.38, "hole_masses_by_direction_mₑ": {"in the ab plane": 1.2, "along c": 0.16}, "hole_density_of_states_mass_mₑ": 0.6, "effective_density_of_valence_states_at_300_K_per_cm3": 1.2e+19, "valence_top_at": "Γ", "distance_to_the_next_valence_band_eV": 0.17}, "ground_state": {"method": "r²SCAN", "program": "our DFT code", "energy_above_hull_meV_per_atom": 0, "magnetic_order_without_4f_moments": "none"}, "notes_on_the_results": {"notes": ["The remaining notes are on the crystal's structure and ground state.", "At its size, the gap in r²SCAN is typically 20 to 40% too narrow, by our tests, and can be under half the real one."]}, "run_times": {"this_property": ["Our DFT code, r²SCAN single point with band energies, 5 runs (6 atoms, 288 k-points): from 7 s (bands at 80 k-points) to 12 s (bands at 320 k-points) on 4 vCPUs (Intel Xeon), summing to 45 s.", "BoltzTraP2, band interpolation and Boltzmann transport (6 atoms, 4 bands, 533 irreducible k-points): 10 s on 4 vCPUs (Intel Xeon).", "Together these used 3.7 vCPU-minutes."]}}